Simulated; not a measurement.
{"formula": "TaW3", "space_group": "Immm", "property": "vacancy", "of": {"defect": "W vacancy", "site": ["W", "2c", 0.5, 0.5, 0], "charge": 0}, "method": {"name": "r²SCAN supercell, relaxed in a fixed cell", "program": "dft", "known_error": "In 25 pure metals the vacancy's energy was 0.3 eV from the measured one on average and up to 1.1 eV off; no alloy or metallic compound was checked, and of magnetic compounds only two oxides, whose O vacancies were 0.3 and 0.9 eV too high."}, "notes": ["It is in a supercell of 48 atoms that repeats every 9.6 Å.", "In the compound the chemical potential of W is at most its element's, and wherever it is lower, the vacancy costs less by as much.", "An element's sites are numbered in the order in which the structure lists them.", "The values leave out spin–orbit coupling."], "structure": {"cell": {"a": 3.196, "b": 4.516, "c": 9.052}, "sites": [["Ta", "2a", 0, 0, 0], ["W", "2c", 0.5, 0.5, 0], ["W", "4j", 0.5, 0, 0.2535]], "relaxed_in": "r²SCAN", "starting_structure": "a calculated one from the Open Quantum Materials Database"}, "values": {"formation_energy_with_its_atom_put_in_its_element_eV": 4.07, "the_same_with_no_atom_moved_eV": 4.29, "element_as": "bcc W (space group Im-3m)", "change_of_net_moment_muB": 0.0}, "ground_state": {"method": "r²SCAN", "program": "dft", "energy_above_hull_meV_per_atom": 5, "magnetic_order": "none"}, "notes_on_the_results": {"notes": ["Of the sites that DFT relaxed, the cheapest is W1.", "Relaxing moves the nearest atoms: 10 W by 0.01 Å inwards on average; 4 Ta by 0.07 Å inwards.", "A learned potential (PET-OMat) gave DFT its first guesses, and found no other low minimum by pushing the atoms around this vacancy. Also relaxed: W2, 0.35 eV higher (its largest move is Ta's 0.08 Å). That comparison is only on the relaxation's coarser k-points."]}, "run_times": {"this_property": ["The learned potential PET-OMat, relaxations of a supercell with a vacancy (47 atoms, 2 defect positions): 40 s on 16 vCPUs (AMD EPYC).", "r²SCAN relaxation in a fixed cell, 3 runs (3×3×3 k-mesh): from 24 s (48 atoms, 4 steps) to 74 s (47 atoms, 4 steps) on 16 vCPUs, summing to 2.5 min.", "r²SCAN single point, 5 runs: from 12 s (4 atoms, 2,160 k-points) to 79 s (47 atoms, 3×3×3 k-mesh, spin-polarised) on 16 vCPUs, summing to 4.4 min.", "r²SCAN single point, 2 runs (47 atoms): 4 s (3×3×3 k-mesh, spin-polarised) and 6 s (180 k-points) on one H100 GPU.", "r²SCAN single point, 2 runs: 7 s (4 atoms, 324 k-points) and 96 s (47 atoms, 3×3×3 k-mesh) on 4 vCPUs (Intel Xeon).", "Together these used 2.1 vCPU-hours and 10 s of an H100.", "Its runs, timed or not, include those on the perfect crystal, but not any shared ones behind its element's energy."]}}